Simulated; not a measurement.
{"title": "Electromigration barriers: the Al vacancy on AuAl2(111)", "crystal": {"formula": "AuAl2", "structure": "fluorite", "space group": "Fm-3m (225)", "r²SCAN conventional cell's edges in Å, and its angles": [6.012, 6.012, 6.012, 90.0, 90.0, 90.0]}, "face": "An ideal cut, bare and relaxed, with no search for a reconstruction or segregation. It has Al outermost. Of this plane's 3 ideal cuts it's the lowest in r²SCAN, at the exact composition. Of the 5 densest lattice planes that were compared, this has the lowest r²SCAN surface energy, as the mean of a cut's two sides. Those cuts are all between whole layers. A face with only part of its top layer wasn't among them, and can be lower.", "method": "Plane-wave PAW DFT, in a periodic slab of 81 atoms, 8.5 Å thick, with its lowest layers held, about 15 Å of vacuum and a dipole correction, at the perfect crystal's lattice at 0 K, with no spin–orbit coupling or zero-point energy. The learned potential PET-MAD proposed the starting structures, and gives none of the values. Structures and vibrations are r²SCAN's, without spin, with 0.25 eV of Gaussian smearing and k-points about 0.25 Å⁻¹ apart. Energies are single points on an interpolated mesh that is twice as fine, extrapolated from 0.15 eV of smearing to none, each with a search for lower electronic and magnetic states at 0.28 Å⁻¹. PBEsol and RPBE take those structures, scaled to their own volumes of the crystal. The smooth cutoff's middle is 420 eV in r²SCAN and 360 eV in the others.", "lab_check": "This method missed its lab check. The main method differed from 11 measured barriers of a metal's own adatom, on faces of Al, Cu, Ir, Rh and W, by 22% on average (9 too high), and gave no value for 1 more. Our limit for passing is 20%. Vacancies, formation energies and compounds' faces are unchecked.", "our_tests": "In r²SCAN, on pure metals, larger slabs moved 47 defects' easiest barriers on average by 5% of their mean size (0.29 eV at most, and 8 by over 10%), their formation energies by 10% (0.22 eV, and 22), and 39 activation energies by 4% (0.28 eV, and 7). Denser k-points moved barriers and activation energies by under 1% on average, and δD's prefactor by up to twofold. Compounds' faces weren't tested so. A search can miss a lower form or route. ", "about": "As this defect travels it carries 1 Al atom the other way. A migration barrier is the highest saddle of the lowest route found on which the defect advances without end, over the lowest form that has the same atoms, which needn't lie on that route. How much it carries depends on its number too, so the activation energy adds its formation energy, with atoms taken from or given to the bulk. That is an effective energy at 300 °C, with the chemical potentials that the bulk's single defects set at the exact composition. δD is its number per area in equilibrium, with its vibrations' entropy, times its diffusion coefficient and an atom's volume, on a terrace with no steps or thermal expansion. Neither δD nor the activation energy is given where it forms for under 0.15 eV in this slab, since a face with so cheap a defect wouldn't stay as it was cut. Rates are from classical harmonic transition-state theory, with the forms in equilibrium with each other, and are poor for barriers under about 0.15 eV. All methods use r²SCAN's vibrations of all the free atoms, in which any mode under 0.3 THz counts as that, but for a saddle's unstable one. Diffusion is that of a walk on the listed hops. A hop with no prefactor of its own takes that of r²SCAN's limiting one, and a form with no vibrations of its own takes the entropy of r²SCAN's lowest. The walk's count of parallel paths can be threefold off. The temperatures stand for a working chip, an accelerated test and the hottest step in making its wiring, at zero pressure. The current's force isn't calculated here. Lengths are in Å, volumes in Å³, charges in e and moments in μB. Bader charges are rough, and are left out where the program found their basins unstable.", "search": {"about": "The potential tried hops of near atoms of either element into an empty site, and of two in a chain where one alone fell back. The defect had to stay within about 5 Å across, with at most three further misplaced atoms or empty sites, and no deeper than 1.6 Å. It sought no saddle over 7 eV. r²SCAN screened the likely hops by single points, and refined the lowest routes by climbing-image elastic bands.", "on the potential": {"forms": 7, "elastic bands": 8}, "in r²SCAN": {"single points": 5, "relaxations": 1, "elastic bands": 1}}, "supercell": [[6.3768, -11.0449, 0.0], [6.3768, 11.0449, 0.0], [0.0, 0.0, 24.0]], "top layers of the clean face, in r²SCAN": {"Al": {"mean Bader charge": 1.75}, "Au": {"mean Bader charge": -3.54}}, "forms, with energies over each method's lowest": [{"form": 1, "energy, eV": {"r²SCAN": 0.0, "PBEsol": 0.0, "RPBE": 0.0}, "in r²SCAN": {"parts": [{"part": "Al vacancy", "site's depth under the top": 0.0, "neighbours": {"Au": "3 at 2.61", "Al": "3 at 2.85"}, "neighbours in the perfect cell": {"Au": "3 at 2.55", "Al": "3 at 2.88"}, "neighbours' mean Bader charges": {"Au": -2.93, "Al": 1.85}}], "structure": {"elements, in order": "Al18Au9Al35Au18", "positions": [[0.0, 0.0, 6.5], [2.1256, 1.2272, 8.2355], [2.1256, 3.6816, 6.5], [4.2512, 4.9089, 8.2355], [4.2512, 7.3633, 6.5], [6.3768, 8.5905, 8.2355], [2.1256, -3.6816, 6.5], [4.2512, -2.4544, 8.2355], [4.2512, 0.0, 6.5], [6.3768, 1.2272, 8.2355], [6.3768, 3.6816, 6.5], [8.5024, 4.9089, 8.2355], [4.2512, -7.3633, 6.5], [6.3768, -6.1361, 8.2355], [6.3768, -3.6816, 6.5], [8.5024, -2.4544, 8.2355], [8.5024, 0.0, 6.5], [10.628, 1.2272, 8.2355], [4.2512, 2.4544, 7.3678], [6.3768, 6.1361, 7.3678], [2.1256, -1.2272, 7.3678], [6.3768, -1.2272, 7.3678], [8.5024, 2.4544, 7.3678], [4.2512, -4.9089, 7.3678], [8.5024, -4.9089, 7.3678], [10.628, -1.2272, 7.3678], [6.3768, -8.5905, 7.3678], [4.2503, 2.4554, 9.9302], [0.0176, 0.0116, 11.6944], [2.1573, 1.2491, 13.4589], [6.3811, 6.1484, 9.946], [2.1578, 3.6634, 11.645], [4.2488, 4.8717, 13.459], [6.364, 6.1481, 14.9363], [2.1173, -1.2369, 9.946], [4.2502, 7.3427, 11.6953], [6.3834, 8.587, 13.4695], [2.1095, -1.2214, 14.9341], [6.3831, -1.2368, 9.946], [2.1121, -3.6736, 11.7206], [4.2488, -2.5117, 13.4902], [6.3883, -1.2213, 14.9343], [8.514, 2.4542, 9.9461], [4.2502, 0.0392, 11.6443], [6.3407, 1.2488, 13.4589], [8.5035, 2.4425, 14.935], [4.2502, -4.9082, 9.9714], [6.3425, 3.6634, 11.6455], [8.5508, 4.9402, 13.4903], [4.2487, -4.9069, 15.0582], [8.4964, -4.8968, 9.9462], [4.2501, -7.3764, 11.7202], [6.3233, -6.1045, 13.4905], [8.5102, -4.8967, 14.936], [10.627, -1.2266, 9.9286], [6.3879, -3.6737, 11.7206], [8.4913, -2.4579, 13.4695], [10.6257, -1.2253, 14.9699], [6.3633, -8.5908, 9.9462], [8.4827, 0.0116, 11.6944], [10.6257, 1.2394, 13.4696], [6.3707, -8.6022, 14.9346], [2.1209, 1.2259, 10.822], [-0.0069, -0.0005, 14.2775], [4.2504, 4.9142, 10.8222], [2.0879, 3.7046, 14.2033], [6.3706, 8.5943, 10.8524], [4.2488, 7.3707, 14.2788], [4.2501, -2.439, 10.8788], [2.1266, -3.6819, 14.3285], [6.3797, 1.226, 10.8221], [4.2488, -0.0382, 14.2025], [8.4885, 4.9025, 10.8789], [6.4089, 3.704, 14.2041], [6.3884, -6.1425, 10.879], [4.2485, -7.3571, 14.328], [8.5064, -2.4508, 10.8524], [6.3707, -3.6817, 14.3286], [10.6269, 1.2222, 10.8523], [8.5046, -0.0007, 14.2776]]}}}], "hops, with energies likewise": [{"hop": 1, "from form": 1, "to form": 1, "moves": ["Al goes 4.26 Å, from Al's site to Al's site"], "saddle, eV": {"r²SCAN": 0.9, "PBEsol": 0.91, "RPBE": 0.72}, "r²SCAN Vineyard prefactor from form 1, THz": 33.0}], "directions": {"in any direction": {"the hops in one period of r²SCAN's route, each in some orientation and sense": [1], "limiting hop": {"r²SCAN": 1, "PBEsol": 1, "RPBE": 1}, "migration barrier, eV": {"r²SCAN": 0.9, "PBEsol": 0.91, "RPBE": 0.72, "spread": "0.19 eV, or 23% of their mean size"}, "activation energy, with its formation, eV": {"r²SCAN": 1.22, "PBEsol": 1.34, "spread": "0.12 eV, or 9% of their mean size"}, "rates": {"r²SCAN unstable mode, i THz": 1.0, "r²SCAN Vineyard prefactor from form 1, in the fixed cell, THz": 33.0, "log10 of the passages over one such saddle each way, per second, over the number of defects in the lowest form": {"100 °C": {"r²SCAN": 1.3, "PBEsol": 1.2, "RPBE": 3.8, "spread": 2.6}, "300 °C": {"r²SCAN": 5.6, "PBEsol": 5.5, "RPBE": 7.2, "spread": 1.7}, "400 °C": {"r²SCAN": 6.8, "PBEsol": 6.7, "RPBE": 8.1, "spread": 1.4}}}, "log10 of the defect's own diffusion coefficient at 300 °C, in cm²/s": {"r²SCAN": -9.0, "PBEsol": -9.1, "RPBE": -7.4}, "log10 of δD, in cm³/s": {"100 °C": {"r²SCAN": -25.9, "PBEsol": -27.5, "spread": 1.6}, "300 °C": {"r²SCAN": -20.1, "PBEsol": -21.2, "spread": 1.1}, "400 °C": {"r²SCAN": -18.5, "PBEsol": -19.4, "spread": 0.9}}, "limiting saddle, in r²SCAN": {"moving atoms": [{"element": "Al", "off the straight line": 1.29, "neighbours": {"Au": "1 at 2.57, 1 at 2.63", "Al": "1 at 2.61, 1 at 2.78"}, "Bader charge": 1.0}], "structure": {"elements, in order": "Al18Au9Al35Au18", "positions": [[0.0, 0.0, 6.5], [2.1256, 1.2272, 8.2355], [2.1256, 3.6816, 6.5], [4.2512, 4.9089, 8.2355], [4.2512, 7.3633, 6.5], [6.3768, 8.5905, 8.2355], [2.1256, -3.6816, 6.5], [4.2512, -2.4544, 8.2355], [4.2512, 0.0, 6.5], [6.3768, 1.2272, 8.2355], [6.3768, 3.6816, 6.5], [8.5024, 4.9089, 8.2355], [4.2512, -7.3633, 6.5], [6.3768, -6.1361, 8.2355], [6.3768, -3.6816, 6.5], [8.5024, -2.4544, 8.2355], [8.5024, 0.0, 6.5], [10.628, 1.2272, 8.2355], [4.2512, 2.4544, 7.3678], [6.3768, 6.1361, 7.3678], [2.1256, -1.2272, 7.3678], [6.3768, -1.2272, 7.3678], [8.5024, 2.4544, 7.3678], [4.2512, -4.9089, 7.3678], [8.5024, -4.9089, 7.3678], [10.628, -1.2272, 7.3678], [6.3768, -8.5905, 7.3678], [4.2573, 2.4697, 9.9263], [0.0209, -0.0035, 11.6743], [2.1951, 1.2789, 13.4619], [6.3701, 6.1329, 9.9276], [2.1604, 3.6718, 11.686], [4.2135, 4.8813, 13.2831], [4.7596, 5.2631, 15.8114], [2.1246, -1.2291, 9.9481], [4.269, 7.3478, 11.7148], [6.3944, 8.5306, 13.4867], [2.1309, -1.1989, 14.8377], [6.3852, -1.2242, 9.967], [2.0943, -3.6973, 11.6625], [4.3494, -2.4835, 13.5263], [6.4269, -1.2082, 14.9849], [8.5119, 2.4531, 9.9526], [4.2537, 0.0415, 11.6527], [6.3502, 1.3025, 13.4831], [8.4521, 2.5117, 14.9287], [4.2587, -4.9163, 9.9676], [6.3508, 3.6977, 11.7486], [8.4582, 4.9374, 13.4965], [4.287, -4.9251, 15.0069], [8.5022, -4.9008, 9.9321], [4.2344, -7.3518, 11.7075], [6.3828, -6.104, 13.5012], [8.56, -4.9389, 15.1843], [10.62, -1.2255, 9.9383], [6.4001, -3.6855, 11.749], [8.5051, -2.4512, 13.5034], [10.6421, -1.2071, 14.8928], [6.3721, -8.5801, 9.9399], [8.4899, 0.0205, 11.707], [10.622, 1.2607, 13.4689], [6.3914, -8.5753, 14.9255], [2.1288, 1.2322, 10.8314], [0.0112, 0.0187, 14.2378], [4.2545, 4.9167, 10.7805], [2.1345, 3.7126, 14.2808], [6.3689, 8.5863, 10.8519], [4.2648, 7.3701, 14.3177], [4.2485, -2.4507, 10.9166], [2.1984, -3.6646, 14.2237], [6.3797, 1.2525, 10.8533], [4.2914, -0.015, 14.2154], [8.4799, 4.8973, 10.8623], [6.2886, 3.7699, 14.376], [6.3943, -6.1404, 10.8865], [4.2452, -7.3456, 14.2893], [8.5136, -2.4574, 10.8847], [6.4469, -3.6961, 14.3891], [10.6356, 1.23, 10.8542], [8.5042, 0.0392, 14.2879]]}}}}, "for reference, copper's vacancy on (111), calculated alike": {"migration barrier, eV": {"r²SCAN": 0.74, "PBEsol": 0.75, "RPBE": 0.63}, "activation energy, with its formation, eV": {"r²SCAN": 1.61, "PBEsol": 1.68, "RPBE": 1.35}}, "doubts": ["Some of these results are doubtful; see the notes after them."], "notes_on_the_results": {"doubts": ["In r²SCAN the Al adatom on (111) forms for under 0.15 eV, so in equilibrium this face wouldn't stay as it was cut."]}, "run_times": ["r²SCAN relaxation of the crystal, and its stresses in each functional, in the DFT code (3 atoms): 24 s on 16 vCPUs (AMD EPYC).", "r²SCAN relaxation of the clean face in the DFT code (9 atoms): 8 s on 16 vCPUs (AMD EPYC).", "r²SCAN relaxation (81 atoms): 16 s on one H100.", "r²SCAN single point, with a search for lower electronic states, in the DFT code, 3 runs (80 to 81 atoms): 22 to 24 s each on one H100.", "PBEsol single point, with a search for lower electronic states, in the DFT code, 3 runs (80 to 81 atoms): 17 to 22 s each on one H100.", "RPBE single point, with a search for lower electronic states, in the DFT code, 3 runs (80 to 81 atoms): 14 to 20 s each on one H100.", "r²SCAN vibrations in the DFT code (81 atoms): 38 s on one H100.", "search for forms and paths on a learned potential, 2 runs (80 atoms): 138 to 240 s each on 16 vCPUs (AMD EPYC).", "r²SCAN single points on proposed structures in the DFT code, 2 runs (80 atoms): 10 to 22 s each on one H100.", "r²SCAN relaxation (80 atoms): 54 s on 16 vCPUs (Intel Xeon).", "r²SCAN climbing-image elastic band in the DFT code (80 atoms): 26 s on one H100.", "r²SCAN vibrations, for some of the atoms, in the DFT code, 6 runs (80 atoms): 47 to 87 s each on one H100."]}